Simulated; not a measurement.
{"formula": "BaPd3Sb", "space_group": "Imma", "property": "Mössbauer parameters", "of": {"nucleus": "121Sb"}, "method": {"name": "r²SCAN", "program": "dft", "known_error": "In our tests its isomer shifts missed 16 measured ones by 0.5 mm/s on average, and its quadrupole couplings missed 83 measured ones of various elements, three of them Sb's, by 10% in the median."}, "notes": ["The parameters are for atoms at rest. Velocities are for the γ ray of 37.13 keV. The coupling is eQVzz, for the ground level's tabulated quadrupole moment Q of −543 mb (Stone, IAEA, INDC(NDS)-0833, 2021).", "The isomer shift is against InSb, from the density at the nucleus by a straight line that is fitted to the measured shifts of 16 sites. In our tests that line put InSb itself at +0.47 mm/s, and not at zero. How well it ranks similar crystals hasn't been tested.", "Spin–orbit coupling is left out, which can move the gradients at and beside Sb. In our tests it moved some heavy elements' by next to nothing, and Bi's in Bi₂Se₃ by over half."], "values": {"sites": {"Sb": {"isomer_shift_mm_per_s": 2.4, "quadrupole_coupling_mm_per_s": -4.72, "Vzz_1e21_V_per_m2": 10.8, "asymmetry": 0.23, "Vzz_axis": "at 77° to its shortest bond (to Pd)"}}}, "structure": {"cell": {"a": 5.774, "b": 9.591, "c": 8.685}, "sites": [["Ba", "4e", 0, 0.25, 0.46], ["Pd", "4e", 0, 0.25, 0.8654], ["Pd", "8g", 0.25, 0.5268, 0.25], ["Sb", "4a", 0, 0, 0]], "relaxed_in": "r²SCAN", "starting_structure": "a calculated one from the Open Quantum Materials Database"}, "ground_state": {"method": "r²SCAN", "program": "dft", "energy_above_hull_meV_per_atom": 41, "magnetic_order": "none"}, "notes_on_the_results": {"notes": ["By Löwdin's projections, Sb's valence shell holds 1.46 s and 3.60 p electrons, of which the p orbital along the axis of Vzz holds 1.16 electrons, and the two across it 1.22 each on average. These counts move charge from anions to cations, so they compare only between sites with like neighbours, and to about 0.03 electron. In our tests an imbalance of under 0.2 electron followed the gradient poorly. In a few test crystals an s electron was worth about −19 mm/s of shift, and a p electron +1.", "The remaining notes are on the crystal's structure and ground state.", "The crystal lies 41 meV per atom above another structure of this formula, one built by analogy with a form of BaPd₃P, in space group I4_1md."]}, "run_times": {"this_property": ["r²SCAN single point with electric field gradients, 2 runs (10 atoms): 16 s (768 k-points) and 30 s (2,048 k-points) on 16 vCPUs (AMD EPYC).", "r²SCAN single point (10 atoms, 360 k-points): 37 s on 4 vCPUs (AMD EPYC).", "Together these used 15 vCPU-minutes."]}}